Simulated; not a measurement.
{"formula": "PbUF6", "space_group": "Cmme", "property": "Bader charges", "method": {"name": "r²SCAN+U (U = 1 eV on uranium), with Bader's analysis of the density", "program": "our DFT code", "known_error": "In our tests on over 100 crystals, our DFT code's and VASP's mean charges of an element differed by 0.01 e in the median, and by about 0.3 e at most, in perchlorates, where our DFT code's match a calculation with all the electrons."}, "notes": ["A Bader charge is not an oxidation state: in a salt it's usually smaller, and in an alloy it also counts how the atoms share the space.", "Our own script averages the atoms' charges, and gives any maximum of the density on a bond between two like atoms of a non-metal or metalloid to those atoms.", "The values leave out spin–orbit coupling.", "The remaining notes are on the crystal's structure and ground state.", "The ground state's moments on uranium are the spins alone, without the orbital moments that spin–orbit coupling brings. The real moments on uranium, and their order, may be quite different, or they may vanish.", "Without spin–orbit coupling, the gap in r²SCAN+U of a compound of Pb, Bi or Po can be far wider than the real one, as it is in PbTe and Bi₂Te₃.", "With spin–orbit coupling a gap in r²SCAN+U is usually too narrow, so it needn't be nearer the real one than the gap without.", "r²SCAN+U can choose the wrong magnetic order, or give one to a crystal that really has none."], "caution": "The crystal's structure or ground state is in some doubt; see the notes after the results.", "structure": {"cell": {"a": 8.009, "b": 11.589, "c": 5.544}, "sites": [["Pb", "4g", 0, 0.25, 0.4807], ["U", "4a", 0.25, 0, 0], ["F", "8m", 0, 0.0778, 0.1682], ["F", "16o", 0.1843, 0.1327, 0.7303]], "relaxed_in": "r²SCAN+U (U = 1 eV on uranium)", "starting_structure": "a guess, made by putting other elements into another crystal's structure, and relaxing or resizing it with learned potentials"}, "values": {"mean_charges_e": {"Pb": 1.67, "U": 2.91, "F": -0.76}, "mean_basin_volumes_Å3": {"Pb": 21.5, "U": 15.7, "F": 15.0}}, "ground_state": {"method": "r²SCAN+U", "program": "our DFT code", "energy_above_hull_meV_per_atom": 0, "magnetic_order": "antiferromagnetic", "kind_of_order_is_decided_in_this_method": false}, "notes_on_the_results": {"notes": ["The remaining notes are on the crystal's structure and ground state.", "The magnetic order is undecided, since the lowest states are too close to rank with confidence.", "The gap depends on the order: in r²SCAN+U and on the same k-points, another state, with a net moment of 2.0 μB per formula unit, has a gap that is 0.10 eV narrower."]}, "run_times": {"this_property": ["Our DFT code, r²SCAN+U single point with Bader charges (16 atoms, 160 k-points, spin-polarised): 1.8 min on 16 vCPUs (Intel Xeon)."]}}